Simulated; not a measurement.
{"fragment": "cyclo[CH(SiI)CHCHCHCH]", "formula": "SiC5H5I", "face": "CoSi₂(110)", "about": "Part of a network of reactions for the thermal atomic layer deposition of CoSi2 on itself. The slab was cut from the crystal at rev-vdW-DF2's lattice (a = 5.349 Å), and is 7.6 Å thick, with its lowest 60% of atoms held and Co and Si outermost. In rev-vdW-DF2 its surface energy is 16% above that of the lowest face that was tried, (111), at chemical potentials midway between those of the film's equilibria with its two neighbouring solids. In rev-vdW-DF2's tests of this slab with Cl, CO and an adatom, a finer k-mesh than the energies' moved an energy of adsorption by up to 0.03 eV (1.8%), a wider cell (where the site was the same) by 0.02 eV (1.3%), and more held layers by 0.03 eV (1.8%), where the percentages are of those energies' mean size.", "method": "Plane-wave PAW DFT. rev-vdW-DF2 made the structures and vibrations, from starts that learned potentials proposed, and r²SCAN+rVV10, optB88-vdW and RPBE are single points on those structures. optB88-vdW is close kin to rev-vdW-DF2, so their agreement shows little, and RPBE has no dispersion, so it binds large fragments too weakly. A star marks what is adsorbed. Each fragment is alone in its cell on a clean face, where a film that grows is crowded and rough. Energies are electronic, with no zero-point energy unless they say so. The slab is Co30Si60, with its lowest 54 atoms held, in a cell of 1.21 nm² by 25 Å, with a dipole correction. Its k-mesh is 2×2 shifted for structures and 3×3 shifted for energies, which are extrapolated from a Gaussian smearing of 0.2 eV. Each energy had a search for lower electronic states. rev-vdW-DF2's also tested for a magnet, and the other methods have spin only where it found one. Free molecules and solids were relaxed in rev-vdW-DF2 too, in cells and meshes of their own, and each method has one cutoff for them and the slab. Atoms count as bonded within 1.22 times the sum of their covalent radii plus 0.1 Å, and hollows of different stacking aren't told apart. Wavenumbers are with the slab held still, so by the reduced mass the stretch of a bond to one of its atoms is too low, by up to about half where that atom is much the lighter.", "search": "The learned potential PET-MAD relaxed 112 starts, which were made by docking it at random sites. It then tried 96 changes to the lowest. Another learned potential relaxed 144 more starts. DFT relaxed 5 of the proposed structures.", "known_errors": ["Against 9 binding energies of H, O and small molecules on Ru, Rh and Ir, derived from measurements, the mean absolute error was 0.33 eV (29% of the mean size) in rev-vdW-DF2, 0.49 (43%) in r²SCAN+rVV10, 0.33 (29%) in optB88-vdW and 0.29 (25%) in RPBE. In rev-vdW-DF2, all of them were too strong. RPBE's error is mostly that of NH₃ and two alkanes, which it binds too weakly or not at all. In rev-vdW-DF2, 7 differences between them of over 0.2 eV (0.61 on average) were 25% off, and 100% had the right sign. So rev-vdW-DF2 missed our pass mark (0.2 eV and 25%, with differences under 50% off and 85% right in sign). Trends between faces are barely tested. No measured case had a halogen, a precursor or a large ligand, or was on Mo or a compound.", "A random 75 early fragments were searched again, about three times as hard and from another seed. In rev-vdW-DF2 that found a state over 0.1 eV lower (3% of a mean formation energy) in 6 of them, by at most 0.8 eV. The larger ones among them had had about 50 to 65 starts on PET-MAD, where later ones have 112."], "first_starts_that_became_something_else_on_PET-MAD": {"[I][Si]1[CH]2[CH][CH][CH][CH]21*": 14, "cyclo[CH(Si)CHCHCHCH]* + I*": 7, "(Cp)* + I* + Si*": 2, "[I][Si]1[C]2[CH][CH][CH][CH]21* + H*": 1, "others": 3}, "formation_energy_eV": {"reaction": "HI(g) + SiH4(g) + 5 CH4(g) → cyclo[CH(SiI)CHCHCHCH]* + 10 H2(g)", "rev-vdW-DF2": 3.47, "r²SCAN+rVV10": 3.9, "optB88-vdW": 3.59, "RPBE": 5.78, "range": "2.31 eV, 55% of their mean size (0.43 eV without RPBE)", "signs": "agree"}, "in_rev-vdW-DF2": {"bonded": "Si to 1 Co and 2 Si; C to 1 Si (×2); C to 1 Co (×2)", "bonds_to_the_slab_Å": {"Si2–Co(s)": [2.22], "Si2–Si(s)": [2.36, 2.89], "C5–Si(s)": [1.99], "C7–Co(s)": [2.1], "C9–Co(s)": [2.11], "C11–Si(s)": [1.98]}, "own_bonds_Å": {"I1–Si2": 2.49, "Si2–C3": 1.9, "C3–C5": 1.55, "C5–C7": 1.51, "C7–C9": 1.41, "C3–C11": 1.55, "C9–C11": 1.52}, "bader_charge_e": -1.05, "bader_charges_e": {"I1": -0.5, "Si2": 1.18, "C3": -0.63, "C5": -0.53, "C7": -0.13, "C9": -0.13, "C11": -0.54}, "work_function_eV": {"clean": 5.09, "with_it": 4.69}, "d_band_centre_of_the_bonded_atoms_when_clean_eV": -1.17, "largest_move_of_a_slab_atom_Å": 0.32, "poses_and_their_eV_above_it_on_the_structures_mesh": [["Si to 1 Co and 2 Si; C to 1 Si (×2); C to 1 Co (×2)", 0.0], ["I to 1 Co; Si to 1 Co and 2 Si; C to 1 Co (×2)", 0.12], ["Si to 1 Co and 2 Si; C to 1 Si (×2)", 0.14], ["Si to 1 Co and 1 Si; C to 1 Si; C to 1 Co (×3)", 0.22]], "structure_Å": "I1 0.00 0.00 3.81; Si2 1.34 -0.09 1.71; C3 3.13 0.22 2.25; H4 3.07 0.18 3.36; C5 3.60 1.66 1.93; H6 3.11 2.41 2.58; C7 5.10 1.57 2.11; H8 5.70 2.37 2.54; C9 5.51 0.22 2.09; H10 6.46 -0.12 2.51; C11 4.32 -0.71 1.90; H12 4.35 -1.60 2.55; Co(s) 0.23 -0.94 -0.02; Si(s) 0.77 1.46 0.02; Si(s) 2.04 -2.25 -0.09; Si(s) 3.44 2.34 0.07; Co(s) 5.54 1.01 0.14; Si(s) 4.71 -1.29 0.05"}, "run_times": ["a search for a fragment's poses with the learned potential PET-MAD (102 atoms): 1,315 s on 16 vCPUs (Intel Xeon).", "relaxations with a learned potential, and not DFT (102 atoms): 26 s on one shared H100.", "rev-vdW-DF2 relaxation of a slab, 6 runs (90 to 102 atoms): 25 to 371 s each on 16 vCPUs (AMD EPYC, Intel Xeon).", "rev-vdW-DF2 single point on a slab, with a search for lower electronic states, 3 runs (90 to 102 atoms): 59 to 1,001 s each on 16 vCPUs (AMD EPYC, Intel Xeon).", "r²SCAN+rVV10 single point on a slab, with a search for lower electronic states, 2 runs (90 to 102 atoms): 132 to 203 s each on 16 vCPUs (AMD EPYC).", "optB88-vdW single point on a slab, with a search for lower electronic states, 2 runs (90 to 102 atoms): 75 to 154 s each on 16 vCPUs (AMD EPYC, Intel Xeon).", "RPBE single point on a slab, with a search for lower electronic states, 2 runs (90 to 102 atoms): 38 to 73 s each on 16 vCPUs (AMD EPYC, Intel Xeon).", "rev-vdW-DF2 force constants of an adsorbate by finite differences in the DFT code, 2 runs (102 atoms): 719 to 956 s each on 16 vCPUs (Intel Xeon)."]}